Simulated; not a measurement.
{"formula": "C3H5N3O8", "space_group": "Cmc2_1", "property": "effective masses", "method": {"name": "r²SCAN+rVV10 without spin–orbit coupling or phonons, as the bare bands' conductivity masses, averaged over each edge's carriers at 300 K", "program": "The DFT code and BoltzTraP2 26.3.1"}, "notes": ["A carrier's mass is the harmonic mean over directions.", "The distance to the next band is the least at one k-point, among the states within 0.1 eV of the edge.", "Values are capped at 50 mₑ. A heavier mass is only rough, and the interpolation's noise can make it far too light.", "Coordinates of k are in the reciprocal axes of the conventional cell.", "The remaining notes are on the crystal's structure and ground state.", "In a crystal of molecules, the gap in r²SCAN+rVV10 was typically 35 to 45% narrower than by G₀W₀ in our tests."], "values": {"electron_mass_mₑ": 11, "electron_masses_by_direction_mₑ": {"along c": 4.5, "along a": 34, "along b": 45}, "electron_density_of_states_mass_mₑ": 14, "effective_density_of_conduction_states_at_300_K_per_cm3": 1.3e+21, "conduction_bottom_at": "zone-boundary point k = (0, 0, 0.5)", "distance_to_the_next_conduction_band_eV": 0.0, "hole_mass_mₑ": 12, "hole_masses_by_direction_mₑ": {"along c": 4.4, "along a": "over 50", "along b": "over 50"}, "hole_density_of_states_mass_mₑ": 17, "effective_density_of_valence_states_at_300_K_per_cm3": 1.7e+21, "valence_top_at": "near k = (1, 0.07, 0.47)", "distance_to_the_next_valence_band_eV": 0.0}, "structure": {"cell": {"a": 13.913, "b": 9.367, "c": 5.669}, "sites": [["C", "4a", 0, 0.2282, 0], ["C", "8b", 0.088, 0.3018, 0.1023], ["H", "4a", 0, 0.1133, 0.0277], ["H", "8b", 0.0888, 0.4142, 0.054], ["H", "8b", 0.087, 0.2917, 0.2935], ["O", "4a", 0, 0.1443, 0.6097], ["O", "4a", 0, 0.3728, 0.6627], ["O", "8b", 0.1587, 0.0668, 0.2616], ["O", "8b", 0.177, 0.2497, 0.0093], ["O", "8b", 0.2088, 0.4064, 0.5618], ["N", "4a", 0, 0.2496, 0.7353], ["N", "8b", 0.2115, 0.1243, 0.1238]], "relaxed_in": "r²SCAN+rVV10", "starting_structure": "a measured one from the Crystallography Open Database"}, "ground_state": {"method": "r²SCAN+rVV10", "program": "dft", "energy_above_hull_meV_per_atom": 747, "magnetic_order": "none"}, "notes_on_the_results": {"notes": ["Two bands meet at the conduction bottom, to within 5 meV.", "Holes, whose edge lies at a point near k = (1, 0.07, 0.47): 4.41 mₑ along c, 78 along a and 79 along b, with a harmonic mean of 11.9. Their density-of-states mass, with all bands and valleys, is 16.8 mₑ. At the edge's own wavevector, the next band lies 0.01 eV lower. Among the states within 0.1 eV of the edge, that vertical distance falls to zero.", "The remaining notes are on the crystal's structure and ground state.", "Its volume ends 7% smaller than in the measured structure from which it began. The calculation leaves out thermal and zero-point expansion."], "on_the_method": {"known_error": "We have no test on crystals of molecules or on bands as narrow as its electrons' and holes', whose masses depend strongly on the functional, and whose real carriers often hop as small polarons."}}, "run_times": {"this_property": ["r²SCAN+rVV10 single point with band energies, 6 runs (38 atoms, 32 k-points): from 8 s (bands at 2 k-points) to 53 s (bands at 320 k-points) on 16 vCPUs (AMD EPYC), summing to 2.6 min.", "BoltzTraP2, band interpolation and Boltzmann transport (38 atoms, 11 bands, 154 irreducible k-points): 6 s on 4 vCPUs (AMD EPYC).", "Together these used 42 vCPU-minutes."]}}